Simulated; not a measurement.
{"step": "HCOOH* → HCO* + OH*", "covered_by": "O*, 15 in the cell, or 13.5 a nm²", "face": "Mo(321)", "about": "Part of a network of reactions for the thermal atomic layer deposition of Mo on itself. The slab was cut from the crystal at rev-vdW-DF2's lattice (a = 3.149 Å), and is 8.2 Å thick, with its lowest 45% of atoms held. It has narrow (110) terraces, between close-packed steps. In rev-vdW-DF2's tests of this slab with Cl, CO and an adatom, a finer k-mesh than the energies' moved an energy of adsorption by up to 0.02 eV (0.9%), a wider cell (where the site was the same) by 0.010 eV (0.5%), and more held layers by 0.007 eV (0.4%), where the percentages are of those energies' mean size.", "method": "Plane-wave PAW DFT in our DFT code. rev-vdW-DF2 made the structures and vibrations, from starts that learned potentials proposed, and r²SCAN+rVV10, optB88-vdW and RPBE are single points on those structures. optB88-vdW is close kin to rev-vdW-DF2, so their agreement shows little. RPBE has no dispersion, so it binds large fragments too weakly, to the slab and to each other. A star marks what is adsorbed. Energies are electronic, with no zero-point energy unless they say so. PET-MAD ran with D3 dispersion. The slab is Mo66, with its lowest 30 atoms held, in a cell of 1.11 nm² by 25 Å, with a dipole correction. Its k-mesh is 2×2 shifted for structures and 3×3 for energies, which are extrapolated from a Gaussian smearing of 0.2 eV. Each energy had a search for lower electronic states. rev-vdW-DF2's also tested for a magnet, and the other methods have spin only where it found one. In a bond or a structure the slab's atoms are marked (s) and the layer's (l), and z is from the slab's highest atom under the layer alone. Atoms count as bonded within 1.22 times the sum of their covalent radii plus 0.1 Å, and hollows of different stacking aren't told apart. Wavenumbers are with the slab held still, so by the reduced mass the stretch of a bond to one of its atoms is too low, by up to about half where that atom is much the lighter. The layer is held still too, so the stretch of a heavy atom's bond to one of its light atoms can be several times too low. The layer's copies are spectators, and whatever the equation names is added to them. Every structure has that same count, which stay whole on the slab but are arranged anew, and its energy is taken against the layer alone, as its own search arranged it, which needn't be the lowest way. What is added can squeeze the spectators into the rest of a small cell, which can cost more than on a wide face at this coverage. Only a metal atom that is added, bare or in a complex, may bond to spectators, and not if one of its ligands is their like. Any other bond to one counts as another species, and so as another step. Whether such a layer would form, or last at a process's temperature, isn't tested here. Each reactant and product is at its lowest found, in a cell of its own with the whole layer.", "the_layer_alone_in_rev-vdW-DF2": {"copies_by_their_bonds": {"O to 3 Mo": 7, "O to 4 Mo": 5, "O to 2 Mo": 3}}, "search": "The learned potential PET-MAD began 18 scans and 40 guesses with the bonds half made, tried tops in 64 further arrangements of the spectators, and refined the lowest. DFT tried 2 of its lowest paths, and a lower one may exist. Moves between sites, of the spectators too, are taken to be faster than the step.", "known_errors": ["Against 15 barriers of small molecules on Ru, Rh, Ir and NiAl, derived from measurements (three are those of functionals that match molecular beams, one of them RPBE), the mean absolute error was 0.41 eV (46% of the mean size) in rev-vdW-DF2, 0.50 (55%) in r²SCAN+rVV10, 0.35 (39%) in optB88-vdW and 0.16 (18%) in RPBE. On average rev-vdW-DF2 put the 7 from the gas 0.56 eV (77%) too low, the 5 splittings on the surface 0.29 eV (31%) too low and the 3 recombinations 0.28 eV (22%) too high. In rev-vdW-DF2, 29 differences between them of over 0.2 eV (0.87 on average) were 58% off, and 86% had the right sign. So rev-vdW-DF2 missed our pass mark (0.2 eV and 25%, with differences under 50% off and 85% right in sign). RPBE met it. Trends between faces are barely tested. No measured case had a halogen, a precursor or a large ligand, or was on Mo or a silicide.", "That check is of clean faces. Among spectators only two values were checked, water's binding among O on Ru and CO's barrier to burning among O on Rh (with 0.44 of a layer, against the measured 0.5), and the mean absolute error was 0.18 eV (20% of the mean size) in rev-vdW-DF2, 0.33 (37%) in r²SCAN+rVV10, 0.18 (21%) in optB88-vdW and 0.27 (30%) in RPBE. These are too few for a pass.", "A lower arrangement may exist. A fragment that is no step's reactant has seldom had such a start.", "Of 161 random states and tops on covered faces, a search twice as long from another seed found one lower by over 0.1 eV for 29 (18%), by 1.12 eV at most, and only a higher one for 25. It found one for 1 of the 2 that had none.", "In 14 random cases with no spin in the narrower cells, VASP's r²SCAN+rVV10 gave the saddles' heights over their two ends within 0.008 eV of this program's on average (1.0% of their mean size), and 0.04 eV at worst."], "outcome": "The top is a saddle that was converged on DFT's forces, with a negative curvature along its mode. DFT relaxations from its two sides gave the structures before and after it. Those could stop at 0.05 eV/Å, so either may be a shelf and no true minimum.", "top_above_the_reactants_eV": {"covered": {"r²SCAN+rVV10": 1.22, "optB88-vdW": 1.29, "RPBE": 1.42}, "clean": {"rev-vdW-DF2": 0.24, "r²SCAN+rVV10": 0.25, "optB88-vdW": 0.22, "RPBE": 0.52}}, "in_rev-vdW-DF2": {"apart": {"HCOOH*": "O to 2 Mo", "HCO*": "C to 2 Mo; O to 1 Mo", "OH*": "O to 2 Mo"}, "along_the_path": {"before": {"eV_against_the_top_on_the_structures_mesh": -0.14, "parting_C2–O4_Å": 1.49, "bonded": "O to 2 Mo (×2); C to 1 Mo"}, "top": {"eV_against_the_top_on_the_structures_mesh": 0.0, "parting_C2–O4_Å": 1.87, "bonded": "O to 2 Mo (×2); C to 1 Mo"}, "after": {"eV_against_the_top_on_the_structures_mesh": -0.89, "parting_C2–O4_Å": 3.07, "bonded": "O to 1 Mo; C to 2 Mo; O to 3 Mo"}}, "at_the_top": {"bonds_to_the_slab_Å": {"O1–Mo(s)": [2.19, 2.4], "C2–Mo(s)": [2.08], "O4–Mo(s)": [2.18, 2.18]}, "own_bonds_Å": {"O1–C2": 1.28, "C2–H3": 1.1, "O4–H5": 0.99}, "bader_charge_e": -0.75, "bader_charges_e": {"O1": -1.08, "C2": 0.64, "H3": 0.13, "O4": -1.03, "H5": 0.59}, "work_function_eV": {"the_layer_alone": 6.05, "with_it": 5.86}, "wavenumbers_cm-1": "250i 165 196 290 339 399 445 521 646 852 968 1129 1302 3032 3470", "to_the_nearest_spectators_Å": ["O4–O(l) 2.64", "O4–O(l) 2.72", "O4–O(l) 2.85"], "structure_Å": "O1 0.00 0.00 1.55; C2 0.29 -1.25 1.50; H3 0.42 -1.84 2.42; O4 -1.10 -2.28 0.78; H5 -1.68 -2.86 1.32; Mo(s) 1.01 -0.55 -0.32; Mo(s) -1.14 1.21 -0.18; Mo(s) -0.07 -3.19 -0.91; Mo(s) -1.98 -1.34 -0.98; O(l) -1.67 -4.57 -0.40; O(l) -2.61 -0.05 0.41; O(l) -3.66 -2.67 -0.40"}}, "doubts": ["The barrier to getting through the layer from the gas has no estimate here, and may be what limits this step."], "run_times": ["a search for a fragment's layers with the learned potential PET-MAD (92 atoms): 1,956 s on 16 vCPUs (AMD EPYC).", "anneals by molecular dynamics, and relaxations with a learned potential, and not DFT (81 atoms): 141 s on one shared H100.", "relaxations with a learned potential, and not DFT (81 atoms): 2 s on one shared H100.", "rev-vdW-DF2 relaxation of a slab in our DFT code, 5 runs (81 atoms): 82 to 258 s each on 16 vCPUs (AMD EPYC, Intel Xeon).", "rev-vdW-DF2 single point on a slab in our DFT code, with a search for lower electronic states, 3 runs (81 to 86 atoms): 31 to 520 s each on 16 vCPUs (AMD EPYC).", "a search for a fragment's poses with the learned potential PET-MAD (71 atoms): 361 s on 16 vCPUs (Intel Xeon).", "a search for a step's saddles with the learned potential PET-MAD, 2 runs (71 to 86 atoms): 529 to 1,523 s each on 16 vCPUs (AMD EPYC, Intel Xeon).", "a search for a fragment's poses among spectators with the learned potential PET-MAD (86 atoms): 411 s on 16 vCPUs (AMD EPYC).", "rev-vdW-DF2 search for a saddle and its ends in our DFT code, with the learned potential PET-MAD choosing the steps (86 atoms): 819 s on 16 vCPUs (Intel Xeon).", "r²SCAN+rVV10 single point on a slab in our DFT code, with a search for lower electronic states, 2 runs (81 to 86 atoms): 199 to 254 s each on 16 vCPUs (AMD EPYC).", "optB88-vdW single point on a slab in our DFT code, with a search for lower electronic states, 2 runs (81 to 86 atoms): 76 to 142 s each on 16 vCPUs (AMD EPYC, Intel Xeon).", "RPBE single point on a slab in our DFT code, with a search for lower electronic states, 2 runs (81 to 86 atoms): 53 to 60 s each on 16 vCPUs (AMD EPYC, Intel Xeon).", "rev-vdW-DF2 force constants of an adsorbate by finite differences in our DFT code (86 atoms): 898 s on 16 vCPUs (Intel Xeon)."]}